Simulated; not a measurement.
{"formula": "Mg3Ru2", "space_group": "P4_132", "property": "surface energy and work function", "of": {"face": "(1 0 0)", "termination": "Mg, with Ru at 0.22 Å beneath it as cut"}, "method": {"name": "r²SCAN on a slab", "program": "dft", "known_error": "In our r²SCAN tests, work functions were 0.2 eV too low on average and up to 0.7 (37 faces of 16 crystals), and five elements' mean surface energies within 21% of measurement; compounds' are untested."}, "notes": ["The surface stress is rough: in our test on one face of a metal, it went from 0.8 to 1.9 N/m with the mesh and the thickness.", "The cut breaks 29.3 Mg–Ru (2.80 to 2.96 Å), 16.8 Mg–Mg (2.86 to 2.92 Å) and 4.2 Ru–Ru (2.54 Å) bonds per nm², for the two new faces together.", "The slab is bare and stoichiometric. A learned potential (PET-OMat) chose its cut and starting positions, from which r²SCAN relaxed it. A reconstruction may have been missed, and no other thickness was tried."], "structure": {"cell": {"a": 6.911}, "sites": [["Mg", "12d", 0.125, 0.2059, 0.4559], ["Ru", "8c", 0.0754, 0.0754, 0.0754]], "relaxed_in": "r²SCAN", "starting_structure": "a measured one from the Crystallography Open Database", "slab": {"atoms": 40, "thickness_A": 13.8, "surface_cell": {"a": 6.91, "b": 6.91, "gamma": 90.0}}}, "values": {"surface_energy_J_per_m2": 1.51, "work_function_eV": 3.84, "tensile_surface_stress_averaged_over_directions_N_per_m": 1.2, "outer_atoms_move_out_from_slab_middle_A": {"Mg": 0.06}}, "ground_state": {"method": "r²SCAN", "program": "dft", "energy_above_hull_meV_per_atom": 0, "magnetic_order": "none"}, "run_times": {"this_property": ["The learned potential PET-OMat, first guess at the structure, which DFT may not use (20 atoms): 8 s on 4 vCPUs (Intel Xeon).", "The learned potential PET-OMat, screening and relaxations of candidate slabs, 4 runs: from 51 s (at most 112 atoms, 1 face) to 2.5 min (at most 112 atoms, 7 faces) on 16 vCPUs, summing to 7.2 min.", "r²SCAN relaxation in a fixed cell, 2 runs (60 atoms, 24 k-points, cell with vacuum, 5 steps): 91 s to 2.5 min each on 16 vCPUs (AMD EPYC).", "r²SCAN single point, 2 runs (60 atoms, 48 k-points, cell with vacuum): 1.8 to 3.0 min each on 16 vCPUs.", "r²SCAN single point, 3 runs (20 atoms): from 2.8 min (640 k-points) to 8.0 min (612 k-points) on 4 vCPUs (Intel Xeon), summing to 16 min.", "r²SCAN relaxation in a fixed cell, 3 runs (cell with vacuum): from 54 s (60 atoms, 16 k-points, 6 steps) to 73 s (40 atoms, 36 k-points, 5 steps) on 16 vCPUs (AMD EPYC), summing to 3.1 min.", "r²SCAN single point, 3 runs (cell with vacuum): from 46 s to 64 s (both of those: 60 atoms, 36 k-points) on 16 vCPUs (AMD EPYC), summing to 2.8 min.", "Together these used 6.9 vCPU-hours.", "These runs were for 5 cuts of its faces together."]}}